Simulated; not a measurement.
{"formula": "CePtCl6", "space_group": "C2/m", "property": "refractive index and optical absorption", "method": {"name": "r²SCAN+rVV10 by independent particles, moved to HSE06's gap, without excitons, local fields, phonons or spin–orbit coupling", "program": "dft", "known_error": "In our tests on 54 crystals with direct gaps over 1.2 eV, it missed the refractive index measured below the gap by 3% on average, while Abbe numbers were about a quarter too high, and absorption near the edge was often only half the measured."}, "notes": ["The onsets share the error of HSE06's gap. In our three tests on gaps that end in an empty f level, HSE06 without spin–orbit coupling lay 0 to 1.1 eV above the measured optical gap.", "Coordinates of k are in the reciprocal axes of the conventional cell.", "The remaining notes are on the crystal's structure and ground state.", "With spin–orbit coupling a gap in r²SCAN+rVV10 is usually too narrow, so it needn't be nearer the real one than the gap without."], "caution": "Some of these results are doubtful; see the notes after them.", "values": {"refractive_index_at_long_wavelengths": 2.16, "electronic_permittivity": 4.67, "refractive_index_at_589_nm": 2.54, "refractive_index_at_589_nm_by_polarisation": {"along b": 2.12, "at 3° from c": 2.52, "nearly perpendicular to the bc plane": 2.93}, "birefringence_at_long_wavelengths": 0.369, "birefringence_at_589_nm": 0.807, "abbe_number": null, "onset_of_direct_absorption_at_1_per_μm_eV": 2.05, "onset_above_band_gap_eV": 0.06, "onset_of_direct_absorption_at_10_per_μm_eV": 2.49, "direct_absorption_at_589_nm_per_μm": 1.2, "efficiency_of_an_ideal_solar_cell_0.5_μm_thick_by_direct_absorption_percent": 19.6}, "structure": {"cell": {"a": 6.724, "b": 10.458, "c": 7.293, "beta": 121.85}, "sites": [["Ce", "2a", 0, 0, 0], ["Pt", "2c", 0, 0, 0.5], ["Cl", "4i", 0.4415, 0, 0.2243], ["Cl", "8j", 0.0152, 0.1648, 0.7204]], "relaxed_in": "r²SCAN+rVV10", "starting_structure": "a calculated one from the Alexandria database"}, "ground_state": {"method": "r²SCAN+rVV10", "program": "dft", "energy_above_hull_meV_per_atom": 122, "magnetic_order": "none"}, "notes_on_the_results": {"notes": ["Every transition is moved up by 1.19 eV, which makes the least direct gap 1.99 eV, as in HSE06. That is also its band gap.", "The transition across r²SCAN+rVV10's least direct gap, at the zone-boundary point k = (0.5, 0.5, −0.5), is forbidden or nearly so: its Kane energy 2|p|²/m is under 0.01 eV. No transition at that point up to 3.0 eV higher has a mean Kane energy of 1 eV.", "Some polarisation reaches 1 per μm at 2.03 eV, and at 2.17 eV all of them do, a spread of 0.14 eV. The first polarisation lies at 13° from c and the last along b, 90° apart. In between, the strongest absorption falls back to 1.6 per μm, at 2.17 eV.", "Up to 9 eV, the mean ε₂, smoothed by 0.1 eV, has 5 peaks, of which the lowest in energy and the most prominent are 9.9 at 2.7 eV, 2.7 at 5.1 eV, 2.6 at 6.2 eV and 4.8 at 7.5 eV.", "Light of 589 nm lies above the direct gap, so the index there is the real part of a complex one, which we haven't tested and which can change fast with the wavelength. The mean index rises by 0.5028 from 656 to 486 nm, for an Abbe number of 3.1, which doesn't count, since the crystal absorbs at or near those wavelengths.", "Sunlight (AM1.5G) offers 14.9 mA/cm² above the band gap of 1.99 eV, of which a film 500 nm thick on a mirror, with no reflection at its front, absorbs 12.7. With only the radiative loss of a perfect absorber with that gap, a film's efficiency would be 19.6%. That is as uncertain as the absorption near the edge.", "The shift exceeds the gap that it corrects, so the strength of the absorption near the edge is uncertain. Local fields would lower the index and the absorption most for light polarised perpendicular to its chains. If p, d or f levels of Pt form a band edge, spin–orbit coupling mixes them, which can brighten a weak or forbidden transition, though not one that parity forbids, and can shrink the spread between polarisations. r²SCAN+rVV10 misplaces the f levels of Ce, so the transitions from or to them are unreliable.", "Spin–orbit coupling, which is left out, narrows the least direct gap by 0.30 eV, and may move the onsets by as much. The absorption at 589 nm could then be much stronger. A solar cell's efficiency could be far from this one.", "The remaining notes are on the crystal's structure and ground state.", "In our tests on compounds of Rh, Ir, Pd, Pt or Au with oxygen or a halogen, so narrow a gap in r²SCAN+rVV10 was typically 45 to 65% narrower than HSE06's, which may itself be too wide."]}, "run_times": {"this_property": ["HSE06 single point with band energies (8 atoms, 84 k-points, bands at 6 k-points): 2.5 min on 16 vCPUs (Intel Xeon).", "r²SCAN+rVV10 single point with independent-particle optics (8 atoms, 160 k-points, 80-point k-mesh for the optics, 93 bands, k·p interpolation between the k-points): 1.7 min on 4 vCPUs (Intel Xeon).", "r²SCAN+rVV10 single point with independent-particle optics (8 atoms, 160 k-points, 1 k-point for the optics, 30 empty bands): 77 s on 4 vCPUs (Intel Xeon).", "Together these used 53 vCPU-minutes."]}}